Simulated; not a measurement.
{"step": "MoBr* → Mo* + Br*", "face": "Mo(111)", "about": "Part of a network of reactions for the thermal atomic layer deposition of Mo on itself. The slab was cut from the crystal at rev-vdW-DF2's lattice (a = 3.149 Å), and is 9.7 Å thick, with its lowest 50% of atoms held. In rev-vdW-DF2 its surface energy is 8% above that of the lowest face that was tried, (110). In rev-vdW-DF2's tests of this slab with Cl, CO and an adatom, a finer k-mesh than the energies' moved an energy of adsorption by up to 0.03 eV (1.5%), a wider cell (where the site was the same) by 0.010 eV (0.6%), and more held layers by 0.06 eV (3.7%), where the percentages are of those energies' mean size.", "method": "Plane-wave PAW DFT in our DFT code. rev-vdW-DF2 made the structures and vibrations, from starts that learned potentials proposed, and r²SCAN+rVV10, optB88-vdW and RPBE are single points on those structures. optB88-vdW is close kin to rev-vdW-DF2, so their agreement shows little, and RPBE has no dispersion, so it binds large fragments too weakly. A star marks what is adsorbed. Each fragment is alone in its cell on a clean face, where a film that grows is crowded and rough. Energies are electronic, with no zero-point energy unless they say so. The slab is Mo84, with its lowest 42 atoms held, in a cell of 1.20 nm² by 25 Å, with a dipole correction. Its k-mesh is 2×2 shifted for structures and 3×3 shifted for energies, which are extrapolated from a Gaussian smearing of 0.2 eV. Each energy had a search for lower electronic states. rev-vdW-DF2's also tested for a magnet, and the other methods have spin only where it found one. Wavenumbers are with the slab held still, so by the reduced mass the stretch of a bond to one of its atoms is too low, by up to about half where that atom is much the lighter. Reactants and products are each at their lowest found, and apart, from runs that aren't among those timed here. Atoms count as bonded within 1.22 times the sum of their covalent radii plus 0.1 Å, and hollows of different stacking aren't told apart.", "search": "The learned potential PET-MAD began 18 scans and 40 guesses with the bonds half made, and refined the lowest, which it also tried at 24 other places. Another learned potential climbed from 32 copies of the lowest tops. DFT tried 2 of the lowest paths, and a lower one may exist. Moves between sites and conformers are taken to be faster than the step. One calculator jumped between all these structures, which is the likely cause of any warning on its trajectory's energy.", "known_errors": ["Against 15 barriers of small molecules on Ru, Rh, Ir and NiAl, derived from measurements (three are those of functionals that match molecular beams, one of them RPBE), the mean absolute error was 0.41 eV (46% of the mean size) in rev-vdW-DF2, 0.50 (55%) in r²SCAN+rVV10, 0.35 (39%) in optB88-vdW and 0.16 (18%) in RPBE. On average rev-vdW-DF2 put the 7 from the gas 0.56 eV (77%) too low, the 5 splittings on the surface 0.29 eV (31%) too low and the 3 recombinations 0.28 eV (22%) too high. In rev-vdW-DF2, 29 differences between them of over 0.2 eV (0.87 on average) were 58% off, and 86% had the right sign. So rev-vdW-DF2 missed our pass mark (0.2 eV and 25%, with differences under 50% off and 85% right in sign). RPBE met it. Trends between faces are barely tested. No measured case had a halogen, a precursor or a large ligand, or was on Mo or a silicide.", "In all 26 whole reactions that were checked against tabulated enthalpies (of metal halides, carbonyls and RuO₄), all four methods put the way from the gaseous precursor to the film too far uphill, by a mean 1.6 to 1.9 eV a molecule (47% to 57% of the mean size). Their spread doesn't show this error, and how it's shared among the steps is unknown.", "A random 162 steps were searched again on PET-MAD alone, about three times as hard and from another seed. In rev-vdW-DF2 its top was over 0.1 eV lower (about 14% of a typical barrier) in 24, and that much higher in 11. Only 10 of the lower ones were converged saddles that lead to the products, and those were at most 0.5 eV lower.", "As a test of the program alone, VASP made r²SCAN+rVV10 single points on the same structures for 1099 steps of smaller fragments without spin. Its barriers differed from our DFT code's by a mean 0.004 eV (0.6% of their mean size), and by at most 0.03."], "outcome": "On the lowest proposed path DFT couldn't converge this step's saddle, so the barrier is only an estimate, which may be too high or too low. The top is no stationary point: DFT relaxed it with its reacting coordinates held where PET-MAD's path was highest, and with springs on any other bond within the adsorbate that was about to part. ", "reaction_energy_eV": {"rev-vdW-DF2": 0.03, "r²SCAN+rVV10": 0.02, "optB88-vdW": 0.03, "RPBE": 0.13, "range": "0.11 eV, of values near zero (0.01 eV without RPBE)", "signs": "too near zero to tell"}, "in_rev-vdW-DF2": {"apart": {"MoBr*": "Mo to 7 Mo; Br to 1 Mo", "Mo*": "Mo to 7 Mo", "Br*": "Br to 3 Mo"}, "at_the_top": {"bonds_to_the_slab_Å": {"Mo1–Mo(s)": [2.42, 2.57, 2.71, 2.81, 2.98, 3.03, 3.12], "Br2–Mo(s)": [2.73, 2.76, 2.89]}, "bader_charge_e": -0.67, "bader_charges_e": {"Mo1": -0.12, "Br2": -0.55}, "work_function_eV": {"clean": 4.27, "with_it": 4.29}, "d_band_centre_of_the_bonded_atoms_when_clean_eV": -0.16, "largest_move_of_a_slab_atom_Å": 0.11, "wavenumbers_cm-1": "49 64 109 113 134 204", "structure_Å": "Mo1 0.00 0.00 0.88; Br2 1.44 3.19 1.83; Mo(s) 0.03 0.12 -1.53; Mo(s) 0.89 -2.36 -0.69; Mo(s) 1.75 2.09 -0.65; Mo(s) -2.53 0.63 -0.67; Mo(s) 2.55 -0.41 0.06; Mo(s) -1.62 -1.82 0.07; Mo(s) -0.79 2.59 0.10; Mo(s) 3.38 4.04 0.06"}}, "run_times": ["a search for a fragment's poses with the learned potential PET-MAD (86 atoms): 220 s on 16 vCPUs (Intel Xeon).", "a search for a step's saddles with the learned potential PET-MAD (86 atoms): 2,919 s on 16 vCPUs (Intel Xeon).", "rev-vdW-DF2 search for a saddle and its ends in our DFT code, with the learned potential PET-MAD choosing the steps, 2 runs (86 atoms): 343 to 10,489 s each on 16 vCPUs (Intel Xeon).", "rev-vdW-DF2 relaxation of a slab in our DFT code (84 atoms): 71 s on 16 vCPUs (Intel Xeon).", "rev-vdW-DF2 single point on a slab in our DFT code, with a search for lower electronic states, 3 runs (84 to 86 atoms): 55 to 929 s each on 16 vCPUs (AMD EPYC, Intel Xeon).", "r²SCAN+rVV10 single point on a slab in our DFT code, with a search for lower electronic states, 2 runs (84 to 86 atoms): 183 to 300 s each on 16 vCPUs (AMD EPYC).", "optB88-vdW single point on a slab in our DFT code, with a search for lower electronic states, 2 runs (84 to 86 atoms): 81 to 98 s each on 16 vCPUs (AMD EPYC, Intel Xeon).", "RPBE single point on a slab in our DFT code, with a search for lower electronic states, 2 runs (84 to 86 atoms): 148 to 168 s each on 16 vCPUs (Intel Xeon).", "searches for saddles and their ends with a learned potential, and not DFT (86 atoms): 22 s on one shared H100.", "rev-vdW-DF2 force constants of an adsorbate by finite differences in our DFT code (86 atoms): 334 s on 16 vCPUs (AMD EPYC)."]}